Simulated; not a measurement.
{"formula": "Nb3In0.25Bi0.75", "space_group": "Pm-3n", "property": "random alloy", "of": {"alloy": "Nb3In1-xBix", "x": 0.75}, "method": {"name": "r²SCAN on a special quasirandom cell of 64 atoms, at 0 K and without the entropy of mixing", "program": "The DFT code, and icet 4.0 for the arrangement", "known_error": "We have no test on such alloys, and in our tests on eight alloys of two metals, the mixing energy missed the measured or fitted one by 17 meV per atom on average, and by 48 in Cu–Au."}, "notes": ["Neither end member was found to have moments, and the cell was calculated without spin.", "The cell holds only 4 In atoms, so it is a rough stand-in for a random alloy.", "The distances are means over each shared site's 12 nearest atoms."], "values": {"mixing_energy_meV_per_atom": 4.8, "interaction_parameter_eV_per_shared_site": 0.102, "formation_energy_eV_per_atom": -0.043, "density_g_per_cm3": 10.09, "volume_Å3_per_atom": 19.1, "volume_above_vegards_law_percent": 0.3, "mean_nearest_neighbour_distances_Å": {"Nb–In": 2.97, "Nb–Bi": 3.0}}, "structure": {"cell": {"a": 5.346}, "sites": [["Nb", "6c", 0.25, 0, 0.5], [{"In": 0.25, "Bi": 0.75}, "2a", 0, 0, 0]], "relaxed_in": "r²SCAN", "starting_structure": "one between the relaxed Nb3In and Nb3Bi, both begun in the structure of Nb3In, which is a measured one from the Crystallography Open Database"}, "ground_state": {"method": "r²SCAN", "program": "dft", "energy_above_hull_meV_per_atom": 13}, "notes_on_the_results": {"notes": ["Among measured and predicted phases the hull is of Nb3Bi (Pm-3n) and Nb3In (P4/mmm), and lies 8 meV per atom below the end members in this structure, from which the mixing energy is taken.", "The mixing energy takes the end members on the cell's own k-points, and would be 4.6 meV per atom with them on their usual meshes. In our tests on small cells of metals, the k-points left errors of up to 4 meV per atom in the mixing energy.", "The structure is the supercell's average, in Nb3In's symmetry, and the atoms lie up to 0.05 Å from its sites. A learned potential took the relaxation's first steps, and DFT finished it.", "The formation energy is relative to bcc Nb, rhombohedral Bi and tetragonal In."]}, "run_times": {"this_property": ["r²SCAN single point, 10 runs: from 5 s (8 atoms, 256 k-points, light settings) to 32 s (16 atoms, 128 k-points, spin-polarised, light settings) on 4 vCPUs (AMD EPYC), summing to 2.4 min.", "r²SCAN single point (16 atoms, 128 k-points, spin-polarised, light settings): 10 s on 16 vCPUs (AMD EPYC).", "r²SCAN relaxation, 2 runs (8 atoms, 256 k-points, spin-polarised): 17 s (5 steps) and 20 s (4 steps) on 4 vCPUs (AMD EPYC).", "r²SCAN single point with band energies, 2 runs (8 atoms, 500 k-points, bands at 68 k-points): 14 to 16 s each on 4 vCPUs (AMD EPYC).", "The learned potential PET-MAD, first guess at the structure, which DFT may not use (8 atoms): 11 s on 4 vCPUs (AMD EPYC).", "r²SCAN single point, 5 runs (8 atoms): from 6 s (256 k-points, light settings) to 9 s (9×9×9 k-mesh) on 4 vCPUs (AMD EPYC), summing to 39 s.", "r²SCAN single point, 3 runs: from 26 s (8 atoms, 768 k-points) to 4.9 min (64 atoms, 96 k-points) on 16 vCPUs (AMD EPYC), summing to 5.8 min.", "r²SCAN relaxation (8 atoms, 256 k-points, 4 steps): 10 s on 4 vCPUs (AMD EPYC).", "r²SCAN relaxation (64 atoms, 36 k-points, 4 steps): 3.0 min on 16 vCPUs (AMD EPYC).", "r²SCAN single point with band energies, 2 runs (8 atoms, 500 k-points, bands at 68 k-points): 9 to 12 s each on 4 vCPUs (AMD EPYC).", "The learned potential PET-MAD, relaxations of the shaken end members, with the choice of their supercell (64 atoms): 41 s on 4 vCPUs (AMD EPYC).", "icet and the learned potential PET-MAD, search for a special quasirandom structure, and its relaxation to start DFT from (64 atoms): 35 s on 4 vCPUs (AMD EPYC).", "Together these used 2.8 vCPU-hours.", "Its runs, timed or not, include those on its pure end members."]}}